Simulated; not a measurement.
{"formula": "Rb2Ni2PtSe4", "space_group": "Fmmm", "property": "orbital make-up of the electronic states", "method": {"name": "r²SCAN+rVV10, with Löwdin's projections of the states", "program": "our DFT code", "known_error": "In our tests on 61 crystals, our DFT code and VASP agreed within 0.05 eV on a centre and 1 point on a share nine times in ten, but another choice of orbitals often changes a share by 10 to 60% of itself, and typically moves a centre by 0.1 eV, or by 0.3 for an early metal's d and 0.7 for a metal's p."}, "notes": ["Our DFT code projects the states on free atoms' orbitals, made orthogonal by Löwdin's method, and our own script averages over energy, so counts and shares are approximate.", "A shell's centre is the mean energy of the middle 80% of its filled states, over all its element's atoms, and its marks are the means around their 10% and 90% points. Its count includes its share of the bonds, so a formally empty shell has one too.", "Energies are from the valence-band top, and states are counted down to −12 eV, or −17 for Rb 4p and Se 4p. A shell may have gaps between its marks, so its centre is a mean and needn't be a level. Weight in a distant band can pull a mark far out, and the centre too.", "The shares of the highest filled and the lowest empty state are means over any states that are degenerate with them. Those within 0.3 eV can differ, since a flatter band nearby can outweigh that state.", "The rest of the states lies in shells that aren't named, such as most elements' outer s, or in no orbital, as between the atoms. Most metals' empty p shells aren't projected on, so their neighbours' counts and shares take in part of that weight.", "These states are calculated without spin–orbit coupling, which would split Pt 5d, Rb 4p and Se 4p."], "caution": "The crystal's structure or ground state is in some doubt; see the notes after the results.", "values": {"filled_shells": {"Rb 4p": {"electrons_per_atom": 6.0, "centre_eV": -11.67, "lower_mark_eV": -11.9, "upper_mark_eV": -11.5}, "Ni 3d": {"electrons_per_atom": 8.8, "centre_eV": -1.42, "lower_mark_eV": -3.6, "upper_mark_eV": -0.4}, "Pt 5d": {"electrons_per_atom": 8.8, "centre_eV": -2.91, "lower_mark_eV": -5.3, "upper_mark_eV": -1.0}, "Se 4p": {"electrons_per_atom": 4.6, "centre_eV": -3.49, "lower_mark_eV": -5.6, "upper_mark_eV": -0.9}}, "shares_within_0.3_eV_of_the_valence_band_top_percent": {"Ni 3d": 50, "Se 4p": 34, "Pt 5d": 12, "the rest": 3}, "shares_within_0.3_eV_of_the_conduction_band_bottom_percent": {"Ni 3d": 42, "Se 4p": 42, "Pt 5d": 3, "the rest": 13}, "shares_of_the_highest_filled_state_percent": {"Se 4p": 59, "Ni 3d": 30, "Pt 5d": 11, "the rest": 1}, "shares_of_the_lowest_empty_state_percent": {"Ni 3d": 42, "Se 4p": 36, "Pt 5d": 5, "the rest": 17}}, "structure": {"cell": {"a": 6.036, "b": 11.022, "c": 13.326}, "sites": [["Rb", "8i", 0, 0, 0.3483], ["Ni", "8e", 0.25, 0.25, 0], ["Pt", "4a", 0, 0, 0], ["Se", "16m", 0, 0.1726, 0.117]], "relaxed_in": "r²SCAN+rVV10", "starting_structure": "a calculated one from the Open Quantum Materials Database"}, "ground_state": {"method": "r²SCAN+rVV10", "program": "our DFT code", "energy_above_hull_meV_per_atom": 9, "magnetic_order": "none"}, "notes_on_the_results": {"notes": ["The highest energy at which Rb 4p holds most of the states is −11.45 eV, and the next band begins 5.10 eV above that.", "The remaining notes are on the crystal's structure and ground state.", "At its size, the gap in r²SCAN+rVV10 is typically 20 to 40% too narrow, by our tests, and can be under half the real one."]}, "run_times": {"this_property": ["Our DFT code, r²SCAN+rVV10 single point with density of states (9 atoms, 6×6×6 k-mesh, 11×11×11 k-mesh for the density of states): 52 s on 16 vCPUs (Intel Xeon)."]}}